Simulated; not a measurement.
{"formula": "BaAlGe3", "space_group": "Fmm2", "property": "orbital make-up of the electronic states", "method": {"name": "r²SCAN, with Löwdin's projections of the states", "program": "our DFT code", "known_error": "In our tests on 61 crystals, our DFT code and VASP agreed within 0.05 eV on a centre and 1 point on a share nine times in ten, but another choice of orbitals often changes a share by 10 to 60% of itself, and typically moves a centre by 0.1 eV, or by 0.3 for an early metal's d and 0.7 for a metal's p."}, "notes": ["Our DFT code projects the states on free atoms' orbitals, made orthogonal by Löwdin's method, and our own script averages over energy, so counts and shares are approximate.", "A shell's centre is the mean energy of the middle 80% of its filled states, over all its element's atoms, and its marks are the means around their 10% and 90% points. Its count includes its share of the bonds, so a formally empty shell has one too.", "Energies are from the Fermi level, and states are counted down to −17 eV. A shell may have gaps between its marks, so its centre is a mean and needn't be a level. Weight in a distant band can pull a mark far out, and the centre too.", "Densities of states are of both spins, and are converged to about 5%, except beside narrow peaks and in dips. Those at the Fermi level are averaged over about 0.1 eV, so beside a steep edge they take in its tail.", "The rest of the states lies in shells that aren't named, such as most elements' outer s, or in no orbital, as between the atoms. Most metals' empty p shells aren't projected on, so their neighbours' counts and shares take in part of that weight.", "The empty d shell of Ba is projected on for the shares, and not for the counts.", "The d shell of Ba is wide enough to take in part of the neighbours' states, so its weight at the Fermi level can be too high.", "These states are calculated without spin–orbit coupling, which would split Ba 5p."], "structure": {"cell": {"a": 6.849, "b": 6.951, "c": 9.78}, "sites": [["Ba", "4a", 0, 0, 0], ["Al", "4a", 0, 0, 0.362], ["Ge", "4a", 0, 0, 0.6315], ["Ge", "8b", 0.25, 0.25, 0.2486]], "relaxed_in": "r²SCAN", "starting_structure": "a calculated one from the Alexandria database"}, "values": {"filled_shells": {"Ba 5p": {"electrons_per_atom": 5.9, "centre_eV": -14.04, "lower_mark_eV": -14.2, "upper_mark_eV": -12.8}, "Al 3p": {"electrons_per_atom": 2.2, "centre_eV": -4.25, "lower_mark_eV": -10.6, "upper_mark_eV": -1.1}, "Ge 4s": {"electrons_per_atom": 1.5, "centre_eV": -8.39, "lower_mark_eV": -11.1, "upper_mark_eV": -2.9}, "Ge 4p": {"electrons_per_atom": 2.9, "centre_eV": -3.22, "lower_mark_eV": -8.4, "upper_mark_eV": -0.8}}, "states_at_the_fermi_level_per_eV_per_atom": 0.31, "mean_states_per_eV_per_atom_in_ranges_from_the_fermi_level": {"−1.5 to 0 eV": 0.36, "−0.3 to 0 eV": 0.29, "0 to 0.3 eV": 0.31, "0 to 1.5 eV": 0.43}, "shares_at_the_fermi_level_percent": {"Ge 4p": 59, "Ba 5d": 13, "Ge 4s": 11, "Al 3p": 8, "the rest": 7}, "states_at_the_fermi_level_per_eV_per_atom_of_its_element": {"Ba 5d": 0.2, "Al 3p": 0.13, "Ge 4s": 0.058, "Ge 4p": 0.3}}, "ground_state": {"method": "r²SCAN", "program": "our DFT code", "energy_above_hull_meV_per_atom": 103, "magnetic_order": "none"}, "notes_on_the_results": {"notes": ["Within 1.5 eV of the Fermi level the density of states, per eV and atom and averaged over about 0.1 eV, is highest (0.86) at the upper end of that range. Within 1.5 eV of the Fermi level it is lowest (0.28) at −0.25 eV."]}, "run_times": {"this_property": ["Our DFT code, r²SCAN single point with density of states, 2 runs (5 atoms, 8×8×8 k-mesh, 15×15×15 k-mesh for the density of states): 25 to 26 s each on 16 vCPUs (AMD EPYC).", "Of these, the runs added for the analysis of the shells (methods run: r²SCAN) used 6.7 vCPU-minutes.", "Of these, the runs added for the analysis of the Fermi level (methods run: r²SCAN) used 6.9 vCPU-minutes.", "A calculation may also rest on runs that weren't added for it."]}}